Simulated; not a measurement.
{"formula": "LaNi2SbAs", "space_group": "P4/nmm", "property": "relaxed structure and formation energy", "method": {"name": "r²SCAN", "program": "dft", "known_error": "On compounds other than oxides and halides in our tests, it missed measured formation enthalpies by 0.06 eV per atom and volumes by 1.6% on average. Its competing phases and elements may have used any of our builds. Put on one zero, their energies agreed within 0.13 meV per atom in nine of ten, but about one magnetic run in fifty ended in another state."}, "notes": ["A learned potential took the relaxation's first steps, and DFT finished it. No distortion of lower symmetry was looked for, except any that an order of spins or orbitals brings, so the crystal may be unstable against one.", "The values with spin–orbit coupling rest on a further run, with no atom moved. All the others leave it out.", "The hull is built from a list of measured and predicted phases of these elements, in the same method. Most of those were relaxed by a learned potential and then loosely by DFT, which in a few left the potential's cell as it was.", "In our tests the cohesive energies of 22 transition metals missed by 0.4 eV per atom on average, and a compound carries its elements' errors in proportion.", "The states at the Fermi level are averaged over about 0.1 eV.", "A label such as Ni1 counts that element's sites, in the structure's order.", "Our list of phases has no other structure of this formula, so none was compared."], "values": {"formation_energy_eV_per_atom": -0.853, "energy_above_hull_meV_per_atom": 0, "cohesive_energy_eV_per_atom": 4.58, "band_gap_eV": 0.0, "states_at_fermi_level_per_eV_per_atom": 0.36, "unenhanced_sommerfeld_coefficient_mJ_per_K2_per_mol_of_atoms": 0.86, "density_g_per_cm3": 8.04, "volume_Å3_per_atom": 18.7, "magnetic_order": "none", "formation_energy_with_spin_orbit_eV_per_atom": -0.851, "band_gap_with_spin_orbit_eV": 0.0, "states_at_fermi_level_with_spin_orbit_per_eV_per_atom": 0.37, "dimensions_of_bonding": 3, "is_polar": false, "nearest_neighbours_Å": {"Ni–As": 2.4, "Ni–Sb": 2.55, "La–As": 3.19}, "neighbours": {"La": "4 As at 3.19 Å, 9 Ni (1 at 3.30, 4 at 3.35 and 4 at 3.38 Å) and 4 Sb at 3.34 Å [1 more Sb at 3.81 Å]", "Ni1": "4 Sb at 2.55 Å, 4 Ni at 3.11 Å and 4 La at 3.35 Å", "Ni2": "4 As at 2.40 Å, 1 Sb at 2.58 Å and 5 La (1 at 3.30 and 4 at 3.38 Å)", "Sb": "5 Ni (4 at 2.55 and 1 at 2.58 Å) and 4 La at 3.34 Å [1 more La at 3.81 Å]", "As": "4 Ni at 2.40 Å and 4 La at 3.19 Å [AsNi₄La₄ triangular dodecahedron]"}, "lowest_mixture_of_other_formulas": [{"formula": "LaNi2Sb2", "space_group": "P4/nmm", "share_of_atoms": 0.4, "formation_energy_eV_per_atom": -0.742, "structure_is_by_analogy": true}, {"formula": "LaNi5As3", "space_group": "Cmcm", "share_of_atoms": 0.36, "formation_energy_eV_per_atom": -0.63, "structure_is_by_analogy": true}, {"formula": "LaAs", "space_group": "Fm-3m", "share_of_atoms": 0.16, "formation_energy_eV_per_atom": -1.838, "structure_is_from": "the Materials Project"}, {"formula": "NiSb", "space_group": "P6_3/mmc", "share_of_atoms": 0.08, "formation_energy_eV_per_atom": -0.255, "structure_is_from": "the Materials Project"}], "energy_above_that_mixture_meV_per_atom": -15}, "structure": {"origin_choice": 2, "cell": {"a": 4.393, "c": 9.692}, "sites": [["La", "2c", 0.25, 0.25, 0.2606], ["Ni", "2a", 0.75, 0.25, 0], ["Ni", "2c", 0.25, 0.25, 0.6007], ["Sb", "2c", 0.25, 0.25, 0.8673], ["As", "2b", 0.75, 0.25, 0.5]], "relaxed_in": "r²SCAN", "before_relaxation": {"source": "a calculated one from the Open Quantum Materials Database", "space_group": "P4/nmm", "origin_choice": 2, "cell": {"a": 4.403, "c": 9.723}, "sites": [["La", "2c", 0.25, 0.25, 0.2595], ["Ni", "2a", 0.75, 0.25, 0], ["Ni", "2c", 0.25, 0.25, 0.6027], ["Sb", "2c", 0.25, 0.25, 0.8665], ["As", "2b", 0.75, 0.25, 0.5]]}}, "notes_on_the_results": {"notes": ["Through its 4 As, La shares a face with 1 Ni, edges with 4 La and 4 Ni, and corners with 4 La (La–As–La 87°) and 4 Ni. Through its 4 As, Ni2 shares a face with 1 La, edges with 4 La and 4 Ni, and corners with 4 La and 4 Ni (Ni–As–Ni 132°). That count leaves out Sb.", "The formation energy is relative to double hcp La, ferromagnetic fcc Ni, rhombohedral Sb and black As (not its usual form).", "The LaNi₅As₃ in the mixture lies 20 meV per atom below a measured form, which is in space group Pnma (COD 7222508).", "The relaxed crystal is itself among the listed phases, one from OQMD.", "No lower state came from starting with parallel or opposed spins."]}, "run_times": {"relaxation_and_ground_state": ["The learned potential PET-OMat, first guess at the structure, which DFT may not use (10 atoms): 6 s on 4 vCPUs (AMD EPYC).", "r²SCAN single point, 9 runs (10 atoms): from 10 s (192 k-points, light settings) to 25 s (192 k-points, spin-polarised, light settings) on 4 vCPUs (AMD EPYC), summing to 2.6 min.", "r²SCAN single point, 3 runs (20 atoms, spin-polarised, light settings): from 13 s (98 k-points) to 22 s (96 k-points) on 16 vCPUs (AMD EPYC), summing to 54 s.", "r²SCAN relaxation (10 atoms, 196 k-points, 6 steps): 35 s on 4 vCPUs (AMD EPYC).", "r²SCAN relaxation (10 atoms, 486 k-points, 5 steps): 13 s on 16 vCPUs (AMD EPYC).", "r²SCAN single point with band energies (10 atoms, 256 k-points, bands at 126 k-points): 12 s on 16 vCPUs (AMD EPYC).", "r²SCAN single point with density of states (10 atoms, 147 k-points, 1,176-point k-mesh for the density of states): 19 s on 4 vCPUs (AMD EPYC).", "r²SCAN+SOC single point with density of states (10 atoms, 147 k-points, 1,176-point k-mesh for the density of states): 25 s on 16 vCPUs (AMD EPYC).", "Together these used 42 vCPU-minutes."]}}